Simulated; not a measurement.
{"formula": "IrCu3", "space_group": "R-3m", "property": "plasma frequency and Fermi velocity", "method": {"name": "r²SCAN", "program": "The DFT code and BoltzTraP2 26.3.1", "known_error": "In our tests on 28 metals, its plasma frequencies missed the measured ones by 13% in the median and were mostly too high, most of all in the magnets Fe and FeSn, at 1.7 and 2.6 times the measured."}, "notes": ["BoltzTraP2 interpolated the bands from 1064 irreducible k-points. The sums over the Fermi surface are at 300 K, without spin–orbit coupling. The plasma frequency is Drude's, unscreened. All electrons are taken to have one mean free path λ, which isn't calculated. Correlations that make electrons heavier are left out."], "values": {"plasma_frequency_eV": 6.61, "rms_fermi_velocity_1e5_m_per_s": 6.45, "resistivity_times_mean_free_path_1e-16_ohm_m2": 8.56, "lowest_plasma_frequency_eV": 5.64, "highest_plasma_frequency_eV": 7.05, "resistivity_times_mean_free_path_along_best_axis_1e-16_ohm_m2": 7.8, "resistivity_times_mean_free_path_along_worst_axis_1e-16_ohm_m2": 10.6}, "structure": {"cell": {"a": 2.623, "c": 25.014}, "sites": [["Ir", "3a", 0, 0, 0], ["Cu", "3b", 0, 0, 0.5], ["Cu", "6c", 0, 0, 0.2469]], "relaxed_in": "r²SCAN", "starting_structure": "a calculated one from the Alexandria database"}, "ground_state": {"method": "r²SCAN", "program": "dft", "energy_above_hull_meV_per_atom": 53, "magnetic_order": "none"}, "notes_on_the_results": {"notes": ["The plasma frequency is 7.05 eV in the ab plane and 5.64 along c, with a root mean square of 6.61. On their own k-mesh, these sums have 0.50 states per eV and atom at the Fermi level.", "The resistivity times λ is 7.80 × 10⁻¹⁶ Ω m² in the ab plane and 10.6 along c, with a harmonic mean of 8.56.", "The remaining notes are on the crystal's structure and ground state.", "Another structure of this formula, one from Alexandria in space group Pnma, lies 22 meV per atom below the crystal."]}, "run_times": {"this_property": ["r²SCAN single point with band energies, 5 runs (4 atoms, 1,024 k-points): from 13 s (bands at 160 k-points) to 27 s (bands at 1,064 k-points) on 4 vCPUs (Intel Xeon), summing to 96 s.", "BoltzTraP2, band interpolation and Boltzmann transport, 3 runs (4 atoms, 6 bands): from 14 s (420 irreducible k-points) to 18 s (1,064 irreducible k-points) on 4 vCPUs (AMD EPYC), summing to 47 s.", "Together these used 9.5 vCPU-minutes."]}}